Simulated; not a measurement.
{"formula": "Zn3O(SO4)2", "space_group": "Cmcm", "property": "spin–orbit splittings at the band edges", "method": {"name": "r²SCAN with spin–orbit coupling", "program": "dft", "known_error": "In our tests on 11 semiconductors with no atom heavier than tellurium, r²SCAN's split-off energies were typically 5% under the measured ones (in Carrier and Wei, arXiv:cond-mat/0403409), while its gaps are usually too narrow, and its spin splittings have had only one test against measurement (Sakano et al., arXiv:1205.3005)."}, "notes": ["The bands, and so the gap, were made self-consistent with spin–orbit coupling, with no atom moved.", "The crystal has an inversion, which with time reversal keeps every level twofold, so no band's spins are split.", "The remaining notes are on the crystal's structure and ground state.", "The gap in r²SCAN is typically 20 to 30% too narrow, by our tests."], "structure": {"cell": {"a": 14.119, "b": 7.375, "c": 6.653}, "sites": [["Zn", "4a", 0, 0, 0], ["Zn", "8g", 0.121, 0.2591, 0.25], ["S", "8g", 0.1463, 0.6956, 0.25], ["O", "4c", 0, 0.1257, 0.25], ["O", "8g", 0.0996, 0.5176, 0.25], ["O", "8g", 0.2492, 0.6677, 0.25], ["O", "16h", 0.1158, 0.2001, 0.5702]], "relaxed_in": "r²SCAN", "starting_structure": "a calculated one from the Materials Cloud three-dimensional crystals database, as copied in the data set Massive Atomic Diversity"}, "values": {"r²SCAN_gap_without_the_coupling_eV": 4.18, "r²SCAN_gap_with_the_coupling_eV": 4.17, "valence_top_at": "Γ", "conduction_bottom_at": "Γ", "valence_spin_splitting_meV": 0, "valence_spin_splitting_coefficient_α_eV_Å": 0, "conduction_spin_splitting_meV": 0, "conduction_spin_splitting_coefficient_α_eV_Å": 0}, "ground_state": {"method": "r²SCAN", "program": "dft", "energy_above_hull_meV_per_atom": 7, "magnetic_order": "none"}, "notes_on_the_results": {"notes": ["Without the coupling, neither edge is a threefold level that lies clear of the other bands, so no split-off energy is given."]}, "run_times": {"this_property": ["r²SCAN+SOC single point with band energies (28 atoms, 36 k-points, with a search for the band edges over many further k-points): 18 s on 16 vCPUs (AMD EPYC)."]}}